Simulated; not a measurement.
{"series": "Added H atoms in amorphous Ga–Zn oxide (Ga:Zn = 1:2)", "what_changes": "the site", "about": "These values are gathered from the members' own records, and the series may have further members that aren't given here. A pair of members is compared in the methods that have both. The methods disagree on it if two put it in opposite orders, each by more than any stated margin, and it's otherwise too close to tell if one is within that margin. Signs are counted likewise. A percentage is null where the mean size is within the margin. Agreement between methods doesn't show that they're right.", "quantities": [{"quantity": "the level (+1/−1) from the conduction edge, in eV", "methods_and_checks": ["Plane-wave PAW DFT, in periodic amorphous cells of about 72 metal atoms that a learned potential quenched and r²SCAN relaxed. r²SCAN found the structures, and the hybrids are single points there. DD-PBE0 has 1/ε∞ of exact exchange, and HISS is a double range-separated hybrid. \"HSE06, relaxed\" is no single point, but has each structure converged again in HSE06. At each charge DFT relaxed starting structures about the site, and for a full shell that stayed there a learned potential proposed more. The lowest form at the site was taken, which needn't be the lowest in the cell. Where hops were searched, it then settled, step by step, into any lower minimum that it reaches with its electrons kept, either over less than 0.2 eV or, if that minimum is no hop away, by a way no higher than its lowest hop. Values are for the settled form unless they say otherwise. H was searched throughout one sphere, of radius 3.5 Å about an O, so its forms lie at different places. At +1 it's a hydroxyl. At −1 it was searched as H⁻ on metal, and separately as a hydroxyl beside two electrons that metals trap within 4.2 Å of the H, and a level takes the lower of those in each method unless it says otherwise. That second search mostly began by drawing two metals together as the O between them made way. It had no learned potential, hops or settling, so how fast its form arises is unknown, and charge 0 wasn't started from it. A formation energy has the Fermi level at the conduction edge, counts O from ½O₂ and H from ½H₂ at rest, and has Kumagai and Oba's correction for a charge's images. A level (q/q′) is the Fermi level at which those charges tie. Levels are counted from the same method's conduction edge in the perfect cell, with its atoms at rest, so a negative one is in the gap and a positive one in the band. A site that has no such form, as one that traps nothing, has no value. From each method's conduction edge, 29 levels lay on average 0.57 eV higher in r²SCAN than in the RPA with G₀W₀'s edge, and 0.40 higher in HSE06 (19 and 14% of G₀W₀'s gap). DD-PBE0's and HISS's differed from the RPA's by 2 and 5% of it (root mean squares), though their gaps are 17% wider. In a larger sample r²SCAN's offset from the RPA was about 60% greater in Ga₂O₃ than in In-rich films, and HSE06's 35% (from seven and eight levels), so both probably understate a fall in levels with Ga. Shallow forms may ionise in a larger cell, and are commonest in films with little Ga. We found no measured thermodynamic level or formation energy of this defect in an amorphous film, so those and their trends with composition are unchecked. r²SCAN and HSE06 make H a shallow donor in crystalline ZnO, In₂O₃ and β-Ga₂O₃, as H or muonium is observed to be, while DD-PBE0 and HISS put its (+1/−1) level 0.3 eV under β-Ga₂O₃'s conduction edge. In dense amorphous InGaZnO₄ each method makes the lowest H⁺ stabler than the lowest H⁻ up to the conduction edge, in all eight cells, and in HSE06 no neutral atom was stable at any of 58 sites, as measured carriers and muons imply. A hydroxyl beside two trapped electrons, which was searched after that check, is stabler than the cell's lowest H⁺ at the edge in one of them in DD-PBE0 and HISS, and in none in r²SCAN or HSE06. With no bar set, H⁻'s filled level there (at the 50 or so sites where it stood out from the valence band) was on average 27% shallower in HSE06 than a measured state that grows with H but may be OH's, and 3 to 6% deeper in HISS and DD-PBE0. Five of hydrogen's harmonic wavenumbers in crystalline ZnO and In₂O₃ were 5.3% from measured ones in r²SCAN (root mean square, with the stretches' anharmonicity taken out), which just misses our bar of 5%. HSE06's gap of amorphous InGaZnO₄ is 21% under measured ones, and DD-PBE0's and HISS's are 8 to 9% over."], "members": [{"member": "cell 1, site 108", "r²SCAN": 0.66, "HSE06": 0.47, "DD-PBE0": 0.01, "HISS": 0.25, "HSE06, relaxed": 0.45}, {"member": "cell 1, site 117", "r²SCAN": 0.45, "HSE06": 0.23, "DD-PBE0": -0.23, "HISS": 0.01, "HSE06, relaxed": 0.22}, {"member": "cell 1, site 123", "r²SCAN": 0.79, "HSE06": 0.56, "DD-PBE0": 0.08, "HISS": 0.27, "HSE06, relaxed": 0.54}, {"member": "cell 1, site 154", "r²SCAN": 0.43, "HSE06": 0.18, "DD-PBE0": -0.35, "HISS": -0.27, "HSE06, relaxed": 0.16}, {"member": "cell 2, site 108", "r²SCAN": 0.72, "HSE06": 0.5, "DD-PBE0": 0.02, "HISS": 0.15, "HSE06, relaxed": 0.48}, {"member": "cell 2, site 131", "r²SCAN": 0.49, "HSE06": 0.23, "DD-PBE0": -0.3, "HISS": -0.2, "HSE06, relaxed": 0.21}, {"member": "cell 2, site 134", "r²SCAN": 0.98, "HSE06": 0.77, "DD-PBE0": 0.3, "HISS": 0.4, "HSE06, relaxed": 0.75}, {"member": "cell 2, site 95", "note": "Its trapped form is shallow in r²SCAN.", "r²SCAN": 0.65, "HSE06": 0.4, "DD-PBE0": -0.08, "HISS": 0.09, "HSE06, relaxed": 0.38}, {"member": "cell 3, site 113", "r²SCAN": 0.68, "HSE06": 0.43, "DD-PBE0": -0.04, "HISS": 0.14, "HSE06, relaxed": 0.41}, {"member": "cell 3, site 124", "r²SCAN": 0.36, "HSE06": 0.13, "DD-PBE0": -0.37, "HISS": -0.22, "HSE06, relaxed": 0.1}, {"member": "cell 3, site 128", "r²SCAN": 0.61, "HSE06": 0.38, "DD-PBE0": -0.09, "HISS": 0.13}, {"member": "cell 3, site 96", "r²SCAN": 0.55, "HSE06": 0.32, "DD-PBE0": -0.15, "HISS": 0.05, "HSE06, relaxed": 0.31}, {"member": "cell 4, site 104", "r²SCAN": 0.48, "HSE06": 0.26, "DD-PBE0": -0.23, "HISS": -0.08, "HSE06, relaxed": 0.25}, {"member": "cell 4, site 120", "r²SCAN": 0.38, "HSE06": 0.15, "HISS": -0.19, "HSE06, relaxed": 0.14}, {"member": "cell 4, site 152", "r²SCAN": 0.67, "HSE06": 0.51, "DD-PBE0": 0.04, "HISS": 0.26, "HSE06, relaxed": 0.49}, {"member": "cell 4, site 75", "note": "Its defect led to a lower form of the cell.", "r²SCAN": 0.68, "HSE06": 0.45, "DD-PBE0": -0.06, "HISS": 0.08, "HSE06, relaxed": 0.44}, {"member": "cell 5, site 113", "r²SCAN": 0.48, "HSE06": 0.26, "DD-PBE0": -0.21, "HISS": 0.01, "HSE06, relaxed": 0.24}, {"member": "cell 5, site 116", "r²SCAN": 0.41, "HSE06": 0.18, "DD-PBE0": -0.29, "HISS": -0.11, "HSE06, relaxed": 0.16}, {"member": "cell 5, site 126", "note": "Its trapped form is shallow in r²SCAN.", "r²SCAN": 0.38, "HSE06": 0.19, "DD-PBE0": -0.28, "HISS": -0.03, "HSE06, relaxed": 0.15}, {"member": "cell 5, site 138", "r²SCAN": 0.49, "HSE06": 0.26, "DD-PBE0": -0.2, "HISS": 0.0, "HSE06, relaxed": 0.25}, {"member": "cell 6, site 126", "r²SCAN": 0.35, "HSE06": 0.12, "DD-PBE0": -0.38, "HISS": -0.21, "HSE06, relaxed": 0.1}, {"member": "cell 6, site 147", "note": "Its defect led to a lower form of the cell.", "r²SCAN": 0.51, "HSE06": 0.31, "DD-PBE0": -0.15, "HISS": 0.08, "HSE06, relaxed": 0.29}, {"member": "cell 6, site 73", "r²SCAN": 0.52, "HSE06": 0.28, "DD-PBE0": -0.17, "HISS": 0.06, "HSE06, relaxed": 0.27}, {"member": "cell 6, site 99", "note": "Its trapped form is shallow in r²SCAN.", "r²SCAN": 0.7, "HSE06": 0.47, "DD-PBE0": -0.04, "HISS": 0.1, "HSE06, relaxed": 0.46}, {"member": "cell 7, site 107", "r²SCAN": 0.42, "HSE06": 0.21, "DD-PBE0": -0.28, "HISS": -0.13, "HSE06, relaxed": 0.2}, {"member": "cell 7, site 122", "r²SCAN": 0.55, "HSE06": 0.32, "DD-PBE0": -0.14, "HISS": 0.13, "HSE06, relaxed": 0.29}, {"member": "cell 7, site 137", "r²SCAN": 0.6, "HSE06": 0.4, "DD-PBE0": -0.1, "HISS": 0.05, "HSE06, relaxed": 0.37}, {"member": "cell 7, site 140", "note": "Its trapped form is shallow in r²SCAN.", "r²SCAN": 0.62, "HSE06": 0.38, "DD-PBE0": -0.08, "HISS": 0.17, "HSE06, relaxed": 0.36}]}, {"quantity": "the level (+1/−1) from the conduction edge once each charge has made the most downhill of its lowest few hops, if any, in eV", "methods_and_checks": ["Plane-wave PAW DFT, in periodic amorphous cells of about 72 metal atoms that a learned potential quenched and r²SCAN relaxed. r²SCAN found the structures, and the hybrids are single points there. DD-PBE0 has 1/ε∞ of exact exchange, and HISS is a double range-separated hybrid. \"HSE06, relaxed\" is no single point, but has each structure converged again in HSE06. At each charge DFT relaxed starting structures about the site, and for a full shell that stayed there a learned potential proposed more. The lowest form at the site was taken, which needn't be the lowest in the cell. Where hops were searched, it then settled, step by step, into any lower minimum that it reaches with its electrons kept, either over less than 0.2 eV or, if that minimum is no hop away, by a way no higher than its lowest hop. Values are for the settled form unless they say otherwise. H was searched throughout one sphere, of radius 3.5 Å about an O, so its forms lie at different places. At +1 it's a hydroxyl. At −1 it was searched as H⁻ on metal, and separately as a hydroxyl beside two electrons that metals trap within 4.2 Å of the H, and a level takes the lower of those in each method unless it says otherwise. That second search mostly began by drawing two metals together as the O between them made way. It had no learned potential, hops or settling, so how fast its form arises is unknown, and charge 0 wasn't started from it. A formation energy has the Fermi level at the conduction edge, counts O from ½O₂ and H from ½H₂ at rest, and has Kumagai and Oba's correction for a charge's images. A level (q/q′) is the Fermi level at which those charges tie. Levels are counted from the same method's conduction edge in the perfect cell, with its atoms at rest, so a negative one is in the gap and a positive one in the band. A site that has no such form, as one that traps nothing, has no value. From each method's conduction edge, 29 levels lay on average 0.57 eV higher in r²SCAN than in the RPA with G₀W₀'s edge, and 0.40 higher in HSE06 (19 and 14% of G₀W₀'s gap). DD-PBE0's and HISS's differed from the RPA's by 2 and 5% of it (root mean squares), though their gaps are 17% wider. In a larger sample r²SCAN's offset from the RPA was about 60% greater in Ga₂O₃ than in In-rich films, and HSE06's 35% (from seven and eight levels), so both probably understate a fall in levels with Ga. Shallow forms may ionise in a larger cell, and are commonest in films with little Ga. We found no measured thermodynamic level or formation energy of this defect in an amorphous film, so those and their trends with composition are unchecked. r²SCAN and HSE06 make H a shallow donor in crystalline ZnO, In₂O₃ and β-Ga₂O₃, as H or muonium is observed to be, while DD-PBE0 and HISS put its (+1/−1) level 0.3 eV under β-Ga₂O₃'s conduction edge. In dense amorphous InGaZnO₄ each method makes the lowest H⁺ stabler than the lowest H⁻ up to the conduction edge, in all eight cells, and in HSE06 no neutral atom was stable at any of 58 sites, as measured carriers and muons imply. A hydroxyl beside two trapped electrons, which was searched after that check, is stabler than the cell's lowest H⁺ at the edge in one of them in DD-PBE0 and HISS, and in none in r²SCAN or HSE06. With no bar set, H⁻'s filled level there (at the 50 or so sites where it stood out from the valence band) was on average 27% shallower in HSE06 than a measured state that grows with H but may be OH's, and 3 to 6% deeper in HISS and DD-PBE0. Five of hydrogen's harmonic wavenumbers in crystalline ZnO and In₂O₃ were 5.3% from measured ones in r²SCAN (root mean square, with the stretches' anharmonicity taken out), which just misses our bar of 5%. HSE06's gap of amorphous InGaZnO₄ is 21% under measured ones, and DD-PBE0's and HISS's are 8 to 9% over."], "members": [{"member": "cell 1, site 108", "r²SCAN": 0.69, "HSE06": 0.49, "DD-PBE0": 0.02, "HISS": 0.25, "HSE06, relaxed": 0.47}, {"member": "cell 1, site 117", "r²SCAN": 0.45, "HSE06": 0.23, "DD-PBE0": -0.23, "HISS": 0.01, "HSE06, relaxed": 0.22}, {"member": "cell 1, site 123", "r²SCAN": 0.79, "HSE06": 0.56, "DD-PBE0": 0.08, "HISS": 0.27, "HSE06, relaxed": 0.54}, {"member": "cell 1, site 154", "r²SCAN": 0.43, "HSE06": 0.18, "DD-PBE0": -0.35, "HISS": -0.27, "HSE06, relaxed": 0.16}, {"member": "cell 2, site 108", "r²SCAN": 0.76, "HSE06": 0.54, "DD-PBE0": 0.08, "HISS": 0.26, "HSE06, relaxed": 0.52}, {"member": "cell 2, site 131", "r²SCAN": 0.61, "HSE06": 0.37, "DD-PBE0": -0.15, "HISS": -0.07, "HSE06, relaxed": 0.36}, {"member": "cell 2, site 134", "r²SCAN": 0.98, "HSE06": 0.77, "DD-PBE0": 0.3, "HISS": 0.4, "HSE06, relaxed": 0.75}, {"member": "cell 2, site 95", "note": "Its trapped form is shallow in r²SCAN.", "r²SCAN": 0.65, "HSE06": 0.4, "DD-PBE0": -0.08, "HISS": 0.09, "HSE06, relaxed": 0.38}, {"member": "cell 3, site 113", "r²SCAN": 0.68, "HSE06": 0.43, "DD-PBE0": -0.04, "HISS": 0.14, "HSE06, relaxed": 0.41}, {"member": "cell 3, site 124", "r²SCAN": 0.36, "HSE06": 0.13, "DD-PBE0": -0.37, "HISS": -0.22, "HSE06, relaxed": 0.1}, {"member": "cell 3, site 128", "r²SCAN": 0.61, "HSE06": 0.38, "DD-PBE0": -0.09, "HISS": 0.13}, {"member": "cell 3, site 96", "r²SCAN": 0.55, "HSE06": 0.32, "DD-PBE0": -0.15, "HISS": 0.05, "HSE06, relaxed": 0.31}, {"member": "cell 4, site 104", "r²SCAN": 0.48, "HSE06": 0.26, "DD-PBE0": -0.23, "HISS": -0.08, "HSE06, relaxed": 0.25}, {"member": "cell 4, site 120", "r²SCAN": 0.38, "HSE06": 0.15, "HISS": -0.19, "HSE06, relaxed": 0.14}, {"member": "cell 4, site 152", "r²SCAN": 0.67, "HSE06": 0.51, "DD-PBE0": 0.04, "HISS": 0.26, "HSE06, relaxed": 0.49}, {"member": "cell 4, site 75", "note": "Its defect led to a lower form of the cell.", "r²SCAN": 0.68, "HSE06": 0.45, "DD-PBE0": -0.06, "HISS": 0.08, "HSE06, relaxed": 0.44}, {"member": "cell 5, site 113", "r²SCAN": 0.38, "HSE06": 0.14, "DD-PBE0": -0.38, "HISS": -0.27, "HSE06, relaxed": 0.13}, {"member": "cell 5, site 116", "r²SCAN": 0.41, "HSE06": 0.18, "DD-PBE0": -0.29, "HISS": -0.11, "HSE06, relaxed": 0.16}, {"member": "cell 5, site 126", "note": "Its trapped form is shallow in r²SCAN.", "r²SCAN": 0.38, "HSE06": 0.19, "DD-PBE0": -0.28, "HISS": -0.03, "HSE06, relaxed": 0.15}, {"member": "cell 5, site 138", "r²SCAN": 0.32, "HSE06": 0.1, "DD-PBE0": -0.37, "HISS": -0.15, "HSE06, relaxed": 0.09}, {"member": "cell 6, site 126", "r²SCAN": 0.35, "HSE06": 0.12, "DD-PBE0": -0.38, "HISS": -0.21, "HSE06, relaxed": 0.1}, {"member": "cell 6, site 147", "note": "Its defect led to a lower form of the cell.", "r²SCAN": 0.51, "HSE06": 0.31, "DD-PBE0": -0.15, "HISS": 0.08, "HSE06, relaxed": 0.29}, {"member": "cell 6, site 73", "r²SCAN": 0.52, "HSE06": 0.28, "DD-PBE0": -0.17, "HISS": 0.06, "HSE06, relaxed": 0.27}, {"member": "cell 6, site 99", "note": "Its trapped form is shallow in r²SCAN.", "r²SCAN": 0.7, "HSE06": 0.47, "DD-PBE0": -0.04, "HISS": 0.1, "HSE06, relaxed": 0.46}, {"member": "cell 7, site 107", "r²SCAN": 0.42, "HSE06": 0.21, "DD-PBE0": -0.28, "HISS": -0.13, "HSE06, relaxed": 0.2}, {"member": "cell 7, site 122", "r²SCAN": 0.55, "HSE06": 0.32, "DD-PBE0": -0.14, "HISS": 0.13, "HSE06, relaxed": 0.29}, {"member": "cell 7, site 137", "r²SCAN": 0.6, "HSE06": 0.4, "DD-PBE0": -0.1, "HISS": 0.05, "HSE06, relaxed": 0.37}, {"member": "cell 7, site 140", "note": "Its trapped form is shallow in r²SCAN.", "r²SCAN": 0.62, "HSE06": 0.38, "DD-PBE0": -0.08, "HISS": 0.17, "HSE06, relaxed": 0.36}]}, {"quantity": "the formation energy at charge +1, in eV", "methods_and_checks": ["Plane-wave PAW DFT, in periodic amorphous cells of about 72 metal atoms that a learned potential quenched and r²SCAN relaxed. r²SCAN found the structures, and the hybrids are single points there. DD-PBE0 has 1/ε∞ of exact exchange, and HISS is a double range-separated hybrid. \"HSE06, relaxed\" is no single point, but has each structure converged again in HSE06. At each charge DFT relaxed starting structures about the site, and for a full shell that stayed there a learned potential proposed more. The lowest form at the site was taken, which needn't be the lowest in the cell. Where hops were searched, it then settled, step by step, into any lower minimum that it reaches with its electrons kept, either over less than 0.2 eV or, if that minimum is no hop away, by a way no higher than its lowest hop. Values are for the settled form unless they say otherwise. H was searched throughout one sphere, of radius 3.5 Å about an O, so its forms lie at different places. At +1 it's a hydroxyl. At −1 it was searched as H⁻ on metal, and separately as a hydroxyl beside two electrons that metals trap within 4.2 Å of the H, and a level takes the lower of those in each method unless it says otherwise. That second search mostly began by drawing two metals together as the O between them made way. It had no learned potential, hops or settling, so how fast its form arises is unknown, and charge 0 wasn't started from it. A formation energy has the Fermi level at the conduction edge, counts O from ½O₂ and H from ½H₂ at rest, and has Kumagai and Oba's correction for a charge's images. A level (q/q′) is the Fermi level at which those charges tie. Levels are counted from the same method's conduction edge in the perfect cell, with its atoms at rest, so a negative one is in the gap and a positive one in the band. A site that has no such form, as one that traps nothing, has no value. From each method's conduction edge, 29 levels lay on average 0.57 eV higher in r²SCAN than in the RPA with G₀W₀'s edge, and 0.40 higher in HSE06 (19 and 14% of G₀W₀'s gap). DD-PBE0's and HISS's differed from the RPA's by 2 and 5% of it (root mean squares), though their gaps are 17% wider. In a larger sample r²SCAN's offset from the RPA was about 60% greater in Ga₂O₃ than in In-rich films, and HSE06's 35% (from seven and eight levels), so both probably understate a fall in levels with Ga. Shallow forms may ionise in a larger cell, and are commonest in films with little Ga. We found no measured thermodynamic level or formation energy of this defect in an amorphous film, so those and their trends with composition are unchecked. r²SCAN and HSE06 make H a shallow donor in crystalline ZnO, In₂O₃ and β-Ga₂O₃, as H or muonium is observed to be, while DD-PBE0 and HISS put its (+1/−1) level 0.3 eV under β-Ga₂O₃'s conduction edge. In dense amorphous InGaZnO₄ each method makes the lowest H⁺ stabler than the lowest H⁻ up to the conduction edge, in all eight cells, and in HSE06 no neutral atom was stable at any of 58 sites, as measured carriers and muons imply. A hydroxyl beside two trapped electrons, which was searched after that check, is stabler than the cell's lowest H⁺ at the edge in one of them in DD-PBE0 and HISS, and in none in r²SCAN or HSE06. With no bar set, H⁻'s filled level there (at the 50 or so sites where it stood out from the valence band) was on average 27% shallower in HSE06 than a measured state that grows with H but may be OH's, and 3 to 6% deeper in HISS and DD-PBE0. Five of hydrogen's harmonic wavenumbers in crystalline ZnO and In₂O₃ were 5.3% from measured ones in r²SCAN (root mean square, with the stretches' anharmonicity taken out), which just misses our bar of 5%. HSE06's gap of amorphous InGaZnO₄ is 21% under measured ones, and DD-PBE0's and HISS's are 8 to 9% over."], "members": [{"member": "cell 1, site 108", "note": "Its own metals are Zn3.", "r²SCAN": -0.48, "HSE06": -0.25, "DD-PBE0": 0.22, "HISS": 0.05, "HSE06, relaxed": -0.23}, {"member": "cell 1, site 117", "note": "Its own metals are GaZn.", "r²SCAN": -0.62, "HSE06": -0.38, "DD-PBE0": 0.1, "HISS": -0.08, "HSE06, relaxed": -0.38}, {"member": "cell 1, site 123", "note": "Its own metals are Zn3.", "r²SCAN": -0.71, "HSE06": -0.46, "DD-PBE0": 0.0, "HISS": -0.19, "HSE06, relaxed": -0.45}, {"member": "cell 1, site 154", "note": "Its own metals are Zn3.", "r²SCAN": -0.57, "HSE06": -0.26, "DD-PBE0": 0.28, "HISS": 0.2, "HSE06, relaxed": -0.24}, {"member": "cell 2, site 108", "note": "Its own metals are Zn2.", "r²SCAN": -0.74, "HSE06": -0.52, "DD-PBE0": -0.01, "HISS": -0.12, "HSE06, relaxed": -0.51}, {"member": "cell 2, site 131", "note": "Its own metals are GaZn2.", "r²SCAN": -0.5, "HSE06": -0.23, "DD-PBE0": 0.29, "HISS": 0.21, "HSE06, relaxed": -0.21}, {"member": "cell 2, site 134", "note": "Its own metals are Zn2.", "r²SCAN": -1.29, "HSE06": -1.07, "DD-PBE0": -0.59, "HISS": -0.78, "HSE06, relaxed": -1.05}, {"member": "cell 2, site 95", "note": "Its own metals are GaZn2.", "HSE06": -0.06, "DD-PBE0": 0.44, "HISS": 0.32, "HSE06, relaxed": -0.04}, {"member": "cell 3, site 113", "note": "Its own metals are Zn3.", "r²SCAN": -0.42, "HSE06": -0.17, "DD-PBE0": 0.33, "HISS": 0.18, "HSE06, relaxed": -0.15}, {"member": "cell 3, site 124", "note": "Its own metals are Ga2Zn.", "HSE06": -0.07, "DD-PBE0": 0.41, "HISS": 0.25, "HSE06, relaxed": -0.05}, {"member": "cell 3, site 128", "note": "Its own metals are GaZn2.", "r²SCAN": -0.74, "HSE06": -0.49, "DD-PBE0": -0.02, "HISS": -0.23, "HSE06, relaxed": -0.47}, {"member": "cell 3, site 96", "note": "Its own metals are GaZn2.", "r²SCAN": -0.65, "HSE06": -0.41, "DD-PBE0": 0.09, "HISS": -0.07, "HSE06, relaxed": -0.4}, {"member": "cell 4, site 104", "note": "Its own metals are GaZn.", "r²SCAN": -0.37, "HSE06": -0.13, "DD-PBE0": 0.35, "HISS": 0.17, "HSE06, relaxed": -0.11}, {"member": "cell 4, site 120", "note": "Its own metals are Zn3.", "r²SCAN": -0.27, "HSE06": -0.03, "DD-PBE0": 0.44, "HISS": 0.21, "HSE06, relaxed": -0.02}, {"member": "cell 4, site 152", "note": "Its own metals are Zn2.", "r²SCAN": -0.71, "HSE06": -0.54, "DD-PBE0": -0.11, "HISS": -0.41, "HSE06, relaxed": -0.53}, {"member": "cell 4, site 75", "note": "Its own metals are GaZn. Its defect led to a lower form of the cell.", "r²SCAN": -0.87, "HSE06": -0.6, "DD-PBE0": -0.09, "HISS": -0.17, "HSE06, relaxed": -0.59}, {"member": "cell 5, site 113", "note": "Its own metals are GaZn2.", "r²SCAN": -0.55, "HSE06": -0.3, "DD-PBE0": 0.2, "HISS": 0.07, "HSE06, relaxed": -0.29}, {"member": "cell 5, site 116", "note": "Its own metals are Ga2Zn.", "r²SCAN": -0.31, "HSE06": -0.01, "DD-PBE0": 0.5, "HISS": 0.39, "HSE06, relaxed": 0.0}, {"member": "cell 5, site 126", "note": "Its own metals are Zn3.", "r²SCAN": -0.58, "DD-PBE0": 0.15, "HISS": -0.03, "HSE06, relaxed": -0.33}, {"member": "cell 5, site 138", "note": "Its own metals are Zn3.", "r²SCAN": -0.3, "HSE06": -0.06, "DD-PBE0": 0.39, "HISS": 0.17, "HSE06, relaxed": -0.05}, {"member": "cell 6, site 126", "note": "Its own metals are GaZn2.", "r²SCAN": -0.38, "HSE06": -0.07, "DD-PBE0": 0.45, "HISS": 0.37, "HSE06, relaxed": -0.06}, {"member": "cell 6, site 147", "note": "Its own metals are GaZn. Its defect led to a lower form of the cell.", "r²SCAN": -0.44, "HSE06": -0.19, "DD-PBE0": 0.3, "HISS": 0.14, "HSE06, relaxed": -0.18}, {"member": "cell 6, site 73", "note": "Its own metals are GaZn.", "r²SCAN": -0.76, "HSE06": -0.54, "DD-PBE0": -0.07, "HISS": -0.25, "HSE06, relaxed": -0.52}, {"member": "cell 6, site 99", "note": "Its own metals are GaZn.", "r²SCAN": -0.42, "HSE06": -0.15, "HISS": 0.21, "HSE06, relaxed": -0.13}, {"member": "cell 7, site 107", "note": "Its own metals are Zn2.", "r²SCAN": -0.68, "HSE06": -0.45, "DD-PBE0": 0.0, "HISS": -0.21, "HSE06, relaxed": -0.43}, {"member": "cell 7, site 122", "note": "Its own metals are Zn3.", "r²SCAN": -0.7, "HSE06": -0.45, "DD-PBE0": 0.04, "HISS": -0.14, "HSE06, relaxed": -0.41}, {"member": "cell 7, site 137", "note": "Its own metals are Zn3.", "r²SCAN": -0.7, "HSE06": -0.45, "DD-PBE0": 0.04, "HISS": -0.14, "HSE06, relaxed": -0.41}, {"member": "cell 7, site 140", "note": "Its own metals are Zn3.", "r²SCAN": -0.95, "HSE06": -0.68, "DD-PBE0": -0.19, "HISS": -0.36, "HSE06, relaxed": -0.65}]}, {"quantity": "the formation energy at charge −1, in eV", "methods_and_checks": ["Plane-wave PAW DFT, in periodic amorphous cells of about 72 metal atoms that a learned potential quenched and r²SCAN relaxed. r²SCAN found the structures, and the hybrids are single points there. DD-PBE0 has 1/ε∞ of exact exchange, and HISS is a double range-separated hybrid. \"HSE06, relaxed\" is no single point, but has each structure converged again in HSE06. At each charge DFT relaxed starting structures about the site, and for a full shell that stayed there a learned potential proposed more. The lowest form at the site was taken, which needn't be the lowest in the cell. Where hops were searched, it then settled, step by step, into any lower minimum that it reaches with its electrons kept, either over less than 0.2 eV or, if that minimum is no hop away, by a way no higher than its lowest hop. Values are for the settled form unless they say otherwise. H was searched throughout one sphere, of radius 3.5 Å about an O, so its forms lie at different places. At +1 it's a hydroxyl. At −1 it was searched as H⁻ on metal, and separately as a hydroxyl beside two electrons that metals trap within 4.2 Å of the H, and a level takes the lower of those in each method unless it says otherwise. That second search mostly began by drawing two metals together as the O between them made way. It had no learned potential, hops or settling, so how fast its form arises is unknown, and charge 0 wasn't started from it. A formation energy has the Fermi level at the conduction edge, counts O from ½O₂ and H from ½H₂ at rest, and has Kumagai and Oba's correction for a charge's images. A level (q/q′) is the Fermi level at which those charges tie. Levels are counted from the same method's conduction edge in the perfect cell, with its atoms at rest, so a negative one is in the gap and a positive one in the band. A site that has no such form, as one that traps nothing, has no value. From each method's conduction edge, 29 levels lay on average 0.57 eV higher in r²SCAN than in the RPA with G₀W₀'s edge, and 0.40 higher in HSE06 (19 and 14% of G₀W₀'s gap). DD-PBE0's and HISS's differed from the RPA's by 2 and 5% of it (root mean squares), though their gaps are 17% wider. In a larger sample r²SCAN's offset from the RPA was about 60% greater in Ga₂O₃ than in In-rich films, and HSE06's 35% (from seven and eight levels), so both probably understate a fall in levels with Ga. Shallow forms may ionise in a larger cell, and are commonest in films with little Ga. We found no measured thermodynamic level or formation energy of this defect in an amorphous film, so those and their trends with composition are unchecked. r²SCAN and HSE06 make H a shallow donor in crystalline ZnO, In₂O₃ and β-Ga₂O₃, as H or muonium is observed to be, while DD-PBE0 and HISS put its (+1/−1) level 0.3 eV under β-Ga₂O₃'s conduction edge. In dense amorphous InGaZnO₄ each method makes the lowest H⁺ stabler than the lowest H⁻ up to the conduction edge, in all eight cells, and in HSE06 no neutral atom was stable at any of 58 sites, as measured carriers and muons imply. A hydroxyl beside two trapped electrons, which was searched after that check, is stabler than the cell's lowest H⁺ at the edge in one of them in DD-PBE0 and HISS, and in none in r²SCAN or HSE06. With no bar set, H⁻'s filled level there (at the 50 or so sites where it stood out from the valence band) was on average 27% shallower in HSE06 than a measured state that grows with H but may be OH's, and 3 to 6% deeper in HISS and DD-PBE0. Five of hydrogen's harmonic wavenumbers in crystalline ZnO and In₂O₃ were 5.3% from measured ones in r²SCAN (root mean square, with the stretches' anharmonicity taken out), which just misses our bar of 5%. HSE06's gap of amorphous InGaZnO₄ is 21% under measured ones, and DD-PBE0's and HISS's are 8 to 9% over."], "members": [{"member": "cell 1, site 108", "r²SCAN": 0.85, "HSE06": 0.69, "DD-PBE0": 0.25, "HISS": 0.55, "HSE06, relaxed": 0.66}, {"member": "cell 1, site 117", "r²SCAN": 0.28, "HSE06": 0.08, "DD-PBE0": -0.37, "HISS": -0.07, "HSE06, relaxed": 0.06}, {"member": "cell 1, site 123", "r²SCAN": 0.87, "HSE06": 0.66, "DD-PBE0": 0.17, "HISS": 0.35, "HSE06, relaxed": 0.64}, {"member": "cell 1, site 154", "r²SCAN": 0.29, "HSE06": 0.11, "DD-PBE0": -0.43, "HSE06, relaxed": 0.08}, {"member": "cell 2, site 108", "r²SCAN": 0.7, "HSE06": 0.47, "DD-PBE0": 0.02, "HISS": 0.18, "HSE06, relaxed": 0.45}, {"member": "cell 2, site 131", "r²SCAN": 0.48, "HSE06": 0.22, "DD-PBE0": -0.3, "HISS": -0.19, "HSE06, relaxed": 0.2}, {"member": "cell 2, site 134", "r²SCAN": 0.67, "HSE06": 0.48, "DD-PBE0": 0.0, "HISS": 0.03, "HSE06, relaxed": 0.46}, {"member": "cell 2, site 95", "note": "Its trapped form is shallow in r²SCAN.", "r²SCAN": 0.96, "HSE06": 0.74, "DD-PBE0": 0.27, "HISS": 0.51, "HSE06, relaxed": 0.71}, {"member": "cell 3, site 113", "r²SCAN": 0.94, "HSE06": 0.69, "DD-PBE0": 0.24, "HISS": 0.46, "HSE06, relaxed": 0.67}, {"member": "cell 3, site 124", "r²SCAN": 0.38, "HSE06": 0.19, "DD-PBE0": -0.33, "HISS": -0.2, "HSE06, relaxed": 0.16}, {"member": "cell 3, site 128", "r²SCAN": 0.47, "HSE06": 0.27, "DD-PBE0": -0.19, "HISS": 0.03}, {"member": "cell 3, site 96", "r²SCAN": 0.46, "HSE06": 0.24, "DD-PBE0": -0.21, "HISS": 0.03, "HSE06, relaxed": 0.22}, {"member": "cell 4, site 104", "r²SCAN": 0.58, "HSE06": 0.39, "DD-PBE0": -0.11, "HISS": 0.01, "HSE06, relaxed": 0.38}, {"member": "cell 4, site 120", "r²SCAN": 0.49, "HSE06": 0.27, "DD-PBE0": -0.25, "HISS": -0.17, "HSE06, relaxed": 0.25}, {"member": "cell 4, site 152", "r²SCAN": 0.63, "HSE06": 0.48, "DD-PBE0": -0.03, "HISS": 0.12, "HSE06, relaxed": 0.46}, {"member": "cell 4, site 75", "note": "Its defect led to a lower form of the cell.", "r²SCAN": 0.5, "HSE06": 0.3, "DD-PBE0": -0.21, "HISS": -0.01, "HSE06, relaxed": 0.28}, {"member": "cell 5, site 113", "r²SCAN": 0.41, "HSE06": 0.21, "DD-PBE0": -0.22, "HISS": 0.09, "HSE06, relaxed": 0.19}, {"member": "cell 5, site 116", "r²SCAN": 0.5, "HSE06": 0.35, "DD-PBE0": -0.08, "HISS": 0.17, "HSE06, relaxed": 0.33}, {"member": "cell 5, site 126", "note": "Its trapped form is shallow in r²SCAN.", "r²SCAN": 0.18, "HSE06": 0.03, "DD-PBE0": -0.4, "HISS": -0.09, "HSE06, relaxed": -0.02}, {"member": "cell 5, site 138", "r²SCAN": 0.68, "HSE06": 0.47, "DD-PBE0": -0.01, "HISS": 0.16, "HSE06, relaxed": 0.45}, {"member": "cell 6, site 126", "r²SCAN": 0.32, "HSE06": 0.17, "DD-PBE0": -0.31, "HISS": -0.06, "HSE06, relaxed": 0.15}, {"member": "cell 6, site 147", "note": "Its defect led to a lower form of the cell.", "r²SCAN": 0.58, "HSE06": 0.43, "DD-PBE0": 0.0, "HISS": 0.3, "HSE06, relaxed": 0.4}, {"member": "cell 6, site 73", "r²SCAN": 0.27, "HSE06": 0.03, "DD-PBE0": -0.41, "HISS": -0.13, "HSE06, relaxed": 0.01}, {"member": "cell 6, site 99", "note": "Its trapped form is shallow in r²SCAN.", "r²SCAN": 0.98, "HSE06": 0.8, "DD-PBE0": 0.27, "HISS": 0.4, "HSE06, relaxed": 0.78}, {"member": "cell 7, site 107", "r²SCAN": 0.16, "HSE06": -0.02, "DD-PBE0": -0.56, "HISS": -0.46, "HSE06, relaxed": -0.03}, {"member": "cell 7, site 122", "r²SCAN": 0.4, "HSE06": 0.18, "DD-PBE0": -0.24, "HISS": 0.12, "HSE06, relaxed": 0.17}, {"member": "cell 7, site 137", "r²SCAN": 0.49, "HSE06": 0.35, "DD-PBE0": -0.15, "HISS": -0.04, "HSE06, relaxed": 0.33}, {"member": "cell 7, site 140", "note": "Its trapped form is shallow in r²SCAN.", "r²SCAN": 0.29, "HSE06": 0.08, "DD-PBE0": -0.36, "HISS": -0.03, "HSE06, relaxed": 0.06}]}, {"quantity": "the level (+1/−1) from the conduction edge with H⁻ alone at −1, in eV", "methods_and_checks": ["Plane-wave PAW DFT, in periodic amorphous cells of about 72 metal atoms that a learned potential quenched and r²SCAN relaxed. r²SCAN found the structures, and the hybrids are single points there. DD-PBE0 has 1/ε∞ of exact exchange, and HISS is a double range-separated hybrid. \"HSE06, relaxed\" is no single point, but has each structure converged again in HSE06. At each charge DFT relaxed starting structures about the site, and for a full shell that stayed there a learned potential proposed more. The lowest form at the site was taken, which needn't be the lowest in the cell. Where hops were searched, it then settled, step by step, into any lower minimum that it reaches with its electrons kept, either over less than 0.2 eV or, if that minimum is no hop away, by a way no higher than its lowest hop. Values are for the settled form unless they say otherwise. H was searched throughout one sphere, of radius 3.5 Å about an O, so its forms lie at different places. At +1 it's a hydroxyl. At −1 it was searched as H⁻ on metal, and separately as a hydroxyl beside two electrons that metals trap within 4.2 Å of the H, and a level takes the lower of those in each method unless it says otherwise. That second search mostly began by drawing two metals together as the O between them made way. It had no learned potential, hops or settling, so how fast its form arises is unknown, and charge 0 wasn't started from it. A formation energy has the Fermi level at the conduction edge, counts O from ½O₂ and H from ½H₂ at rest, and has Kumagai and Oba's correction for a charge's images. A level (q/q′) is the Fermi level at which those charges tie. Levels are counted from the same method's conduction edge in the perfect cell, with its atoms at rest, so a negative one is in the gap and a positive one in the band. A site that has no such form, as one that traps nothing, has no value. From each method's conduction edge, 29 levels lay on average 0.57 eV higher in r²SCAN than in the RPA with G₀W₀'s edge, and 0.40 higher in HSE06 (19 and 14% of G₀W₀'s gap). DD-PBE0's and HISS's differed from the RPA's by 2 and 5% of it (root mean squares), though their gaps are 17% wider. In a larger sample r²SCAN's offset from the RPA was about 60% greater in Ga₂O₃ than in In-rich films, and HSE06's 35% (from seven and eight levels), so both probably understate a fall in levels with Ga. Shallow forms may ionise in a larger cell, and are commonest in films with little Ga. We found no measured thermodynamic level or formation energy of this defect in an amorphous film, so those and their trends with composition are unchecked. r²SCAN and HSE06 make H a shallow donor in crystalline ZnO, In₂O₃ and β-Ga₂O₃, as H or muonium is observed to be, while DD-PBE0 and HISS put its (+1/−1) level 0.3 eV under β-Ga₂O₃'s conduction edge. In dense amorphous InGaZnO₄ each method makes the lowest H⁺ stabler than the lowest H⁻ up to the conduction edge, in all eight cells, and in HSE06 no neutral atom was stable at any of 58 sites, as measured carriers and muons imply. A hydroxyl beside two trapped electrons, which was searched after that check, is stabler than the cell's lowest H⁺ at the edge in one of them in DD-PBE0 and HISS, and in none in r²SCAN or HSE06. With no bar set, H⁻'s filled level there (at the 50 or so sites where it stood out from the valence band) was on average 27% shallower in HSE06 than a measured state that grows with H but may be OH's, and 3 to 6% deeper in HISS and DD-PBE0. Five of hydrogen's harmonic wavenumbers in crystalline ZnO and In₂O₃ were 5.3% from measured ones in r²SCAN (root mean square, with the stretches' anharmonicity taken out), which just misses our bar of 5%. HSE06's gap of amorphous InGaZnO₄ is 21% under measured ones, and DD-PBE0's and HISS's are 8 to 9% over."], "members": [{"member": "cell 1, site 108", "r²SCAN": 0.78, "HSE06": 0.59, "DD-PBE0": 0.11, "HISS": 0.33, "HSE06, relaxed": 0.57}, {"member": "cell 1, site 117", "r²SCAN": 0.53, "DD-PBE0": -0.15, "HISS": 0.04, "HSE06, relaxed": 0.33}, {"member": "cell 1, site 123", "r²SCAN": 0.8, "HSE06": 0.6, "DD-PBE0": 0.11, "HISS": 0.27, "HSE06, relaxed": 0.58}, {"member": "cell 1, site 154", "r²SCAN": 0.43, "HSE06": 0.18, "DD-PBE0": -0.35, "HISS": -0.27, "HSE06, relaxed": 0.16}, {"member": "cell 2, site 108", "r²SCAN": 0.73, "HSE06": 0.52, "DD-PBE0": 0.02, "HISS": 0.15, "HSE06, relaxed": 0.51}, {"member": "cell 2, site 131", "r²SCAN": 0.75, "HSE06": 0.53, "DD-PBE0": 0.01, "HISS": 0.13, "HSE06, relaxed": 0.5}, {"member": "cell 2, site 134", "r²SCAN": 1.06, "HSE06": 0.82, "DD-PBE0": 0.3, "HISS": 0.4, "HSE06, relaxed": 0.8}, {"member": "cell 2, site 95", "r²SCAN": 0.8, "HSE06": 0.58, "DD-PBE0": 0.08, "HISS": 0.23, "HSE06, relaxed": 0.56}, {"member": "cell 3, site 113", "r²SCAN": 0.71, "HSE06": 0.49, "DD-PBE0": 0.0, "HISS": 0.17, "HSE06, relaxed": 0.48}, {"member": "cell 3, site 124", "r²SCAN": 0.36, "HSE06": 0.13, "DD-PBE0": -0.37, "HISS": -0.22, "HSE06, relaxed": 0.1}, {"member": "cell 3, site 128", "r²SCAN": 0.87, "HSE06": 0.63, "DD-PBE0": 0.13, "HISS": 0.33, "HSE06, relaxed": 0.61}, {"member": "cell 3, site 96", "r²SCAN": 0.67, "HSE06": 0.48, "DD-PBE0": -0.05, "HISS": 0.05, "HSE06, relaxed": 0.46}, {"member": "cell 4, site 104", "r²SCAN": 0.48, "HSE06": 0.26, "DD-PBE0": -0.23, "HISS": -0.08, "HSE06, relaxed": 0.25}, {"member": "cell 4, site 120", "r²SCAN": 0.48, "HSE06": 0.26, "DD-PBE0": -0.25, "HISS": -0.13, "HSE06, relaxed": 0.25}, {"member": "cell 4, site 152", "r²SCAN": 0.67, "HSE06": 0.51, "DD-PBE0": 0.04, "HISS": 0.26, "HSE06, relaxed": 0.49}, {"member": "cell 4, site 75", "note": "Its defect led to a lower form of the cell.", "r²SCAN": 0.68, "HSE06": 0.45, "DD-PBE0": -0.06, "HISS": 0.08, "HSE06, relaxed": 0.44}, {"member": "cell 5, site 113", "r²SCAN": 0.7, "HSE06": 0.51, "DD-PBE0": 0.04, "HISS": 0.26, "HSE06, relaxed": 0.49}, {"member": "cell 5, site 116", "r²SCAN": 0.78, "HSE06": 0.52, "DD-PBE0": 0.0, "HISS": 0.12, "HSE06, relaxed": 0.51}, {"member": "cell 5, site 126", "r²SCAN": 0.66, "HSE06": 0.48, "DD-PBE0": 0.02, "HISS": 0.27, "HSE06, relaxed": 0.47}, {"member": "cell 5, site 138", "r²SCAN": 0.5, "HSE06": 0.28, "DD-PBE0": -0.19, "HISS": 0.0, "HSE06, relaxed": 0.27}, {"member": "cell 6, site 126", "r²SCAN": 0.35, "HSE06": 0.12, "DD-PBE0": -0.38, "HISS": -0.21, "HSE06, relaxed": 0.1}, {"member": "cell 6, site 147", "note": "Its defect led to a lower form of the cell.", "r²SCAN": 0.62, "HSE06": 0.43, "DD-PBE0": -0.06, "HISS": 0.13, "HSE06, relaxed": 0.41}, {"member": "cell 6, site 73", "r²SCAN": 0.64, "HSE06": 0.41, "DD-PBE0": -0.07, "HISS": 0.11, "HSE06, relaxed": 0.4}, {"member": "cell 6, site 99", "r²SCAN": 0.7, "HSE06": 0.47, "DD-PBE0": -0.04, "HISS": 0.1, "HSE06, relaxed": 0.46}, {"member": "cell 7, site 107", "r²SCAN": 0.42, "HSE06": 0.21, "DD-PBE0": -0.28, "HISS": -0.13, "HSE06, relaxed": 0.2}, {"member": "cell 7, site 122", "r²SCAN": 0.62, "HSE06": 0.44, "DD-PBE0": -0.02, "HISS": 0.24, "HSE06, relaxed": 0.42}, {"member": "cell 7, site 137", "r²SCAN": 0.67, "HSE06": 0.42, "DD-PBE0": -0.1, "HISS": 0.05, "HSE06, relaxed": 0.39}, {"member": "cell 7, site 140", "r²SCAN": 0.77, "HSE06": 0.56, "DD-PBE0": 0.08, "HISS": 0.3, "HSE06, relaxed": 0.54}]}, {"quantity": "the formation energy at charge −1 with H⁻ alone, in eV", "methods_and_checks": ["Plane-wave PAW DFT, in periodic amorphous cells of about 72 metal atoms that a learned potential quenched and r²SCAN relaxed. r²SCAN found the structures, and the hybrids are single points there. DD-PBE0 has 1/ε∞ of exact exchange, and HISS is a double range-separated hybrid. \"HSE06, relaxed\" is no single point, but has each structure converged again in HSE06. At each charge DFT relaxed starting structures about the site, and for a full shell that stayed there a learned potential proposed more. The lowest form at the site was taken, which needn't be the lowest in the cell. Where hops were searched, it then settled, step by step, into any lower minimum that it reaches with its electrons kept, either over less than 0.2 eV or, if that minimum is no hop away, by a way no higher than its lowest hop. Values are for the settled form unless they say otherwise. H was searched throughout one sphere, of radius 3.5 Å about an O, so its forms lie at different places. At +1 it's a hydroxyl. At −1 it was searched as H⁻ on metal, and separately as a hydroxyl beside two electrons that metals trap within 4.2 Å of the H, and a level takes the lower of those in each method unless it says otherwise. That second search mostly began by drawing two metals together as the O between them made way. It had no learned potential, hops or settling, so how fast its form arises is unknown, and charge 0 wasn't started from it. A formation energy has the Fermi level at the conduction edge, counts O from ½O₂ and H from ½H₂ at rest, and has Kumagai and Oba's correction for a charge's images. A level (q/q′) is the Fermi level at which those charges tie. Levels are counted from the same method's conduction edge in the perfect cell, with its atoms at rest, so a negative one is in the gap and a positive one in the band. A site that has no such form, as one that traps nothing, has no value. From each method's conduction edge, 29 levels lay on average 0.57 eV higher in r²SCAN than in the RPA with G₀W₀'s edge, and 0.40 higher in HSE06 (19 and 14% of G₀W₀'s gap). DD-PBE0's and HISS's differed from the RPA's by 2 and 5% of it (root mean squares), though their gaps are 17% wider. In a larger sample r²SCAN's offset from the RPA was about 60% greater in Ga₂O₃ than in In-rich films, and HSE06's 35% (from seven and eight levels), so both probably understate a fall in levels with Ga. Shallow forms may ionise in a larger cell, and are commonest in films with little Ga. We found no measured thermodynamic level or formation energy of this defect in an amorphous film, so those and their trends with composition are unchecked. r²SCAN and HSE06 make H a shallow donor in crystalline ZnO, In₂O₃ and β-Ga₂O₃, as H or muonium is observed to be, while DD-PBE0 and HISS put its (+1/−1) level 0.3 eV under β-Ga₂O₃'s conduction edge. In dense amorphous InGaZnO₄ each method makes the lowest H⁺ stabler than the lowest H⁻ up to the conduction edge, in all eight cells, and in HSE06 no neutral atom was stable at any of 58 sites, as measured carriers and muons imply. A hydroxyl beside two trapped electrons, which was searched after that check, is stabler than the cell's lowest H⁺ at the edge in one of them in DD-PBE0 and HISS, and in none in r²SCAN or HSE06. With no bar set, H⁻'s filled level there (at the 50 or so sites where it stood out from the valence band) was on average 27% shallower in HSE06 than a measured state that grows with H but may be OH's, and 3 to 6% deeper in HISS and DD-PBE0. Five of hydrogen's harmonic wavenumbers in crystalline ZnO and In₂O₃ were 5.3% from measured ones in r²SCAN (root mean square, with the stretches' anharmonicity taken out), which just misses our bar of 5%. HSE06's gap of amorphous InGaZnO₄ is 21% under measured ones, and DD-PBE0's and HISS's are 8 to 9% over."], "members": [{"member": "cell 1, site 108", "note": "Its own metals are GaZn.", "r²SCAN": 1.07, "HSE06": 0.93, "DD-PBE0": 0.45, "HISS": 0.71, "HSE06, relaxed": 0.91}, {"member": "cell 1, site 117", "note": "Its own metals are Zn2.", "r²SCAN": 0.44, "HSE06": 0.29, "DD-PBE0": -0.2, "HISS": 0.0, "HSE06, relaxed": 0.28}, {"member": "cell 1, site 123", "note": "Its own metals are Zn2.", "r²SCAN": 0.89, "HSE06": 0.74, "DD-PBE0": 0.22, "HISS": 0.35, "HSE06, relaxed": 0.71}, {"member": "cell 1, site 154", "note": "Its own metals are Zn2.", "r²SCAN": 0.29, "HSE06": 0.11, "DD-PBE0": -0.43, "HSE06, relaxed": 0.08}, {"member": "cell 2, site 108", "note": "Its own metals are Zn2.", "r²SCAN": 0.71, "HSE06": 0.52, "DD-PBE0": 0.02, "HISS": 0.18, "HSE06, relaxed": 0.51}, {"member": "cell 2, site 131", "note": "Its own metals are Zn2.", "r²SCAN": 1.0, "HSE06": 0.82, "DD-PBE0": 0.31, "HISS": 0.46, "HSE06, relaxed": 0.79}, {"member": "cell 2, site 134", "note": "Its own metals are GaZn.", "r²SCAN": 0.83, "HSE06": 0.57, "DD-PBE0": 0.0, "HISS": 0.03, "HSE06, relaxed": 0.55}, {"member": "cell 2, site 95", "note": "Its own metals are Zn2.", "r²SCAN": 1.25, "HSE06": 1.1, "DD-PBE0": 0.6, "HISS": 0.79, "HSE06, relaxed": 1.07}, {"member": "cell 3, site 113", "note": "Its own metals are Zn3.", "r²SCAN": 0.99, "HSE06": 0.82, "DD-PBE0": 0.32, "HISS": 0.52, "HSE06, relaxed": 0.8}, {"member": "cell 3, site 124", "note": "Its own metals are Zn2.", "r²SCAN": 0.38, "HSE06": 0.19, "DD-PBE0": -0.33, "HISS": -0.2, "HSE06, relaxed": 0.16}, {"member": "cell 3, site 128", "note": "Its own metals are Zn2.", "r²SCAN": 1.0, "HSE06": 0.77, "DD-PBE0": 0.25, "HISS": 0.43, "HSE06, relaxed": 0.75}, {"member": "cell 3, site 96", "note": "Its own metals are Zn2.", "r²SCAN": 0.7, "HSE06": 0.54, "DD-PBE0": 0.0, "HISS": 0.03, "HSE06, relaxed": 0.53}, {"member": "cell 4, site 104", "note": "Its own metals are Zn2.", "r²SCAN": 0.58, "HSE06": 0.39, "DD-PBE0": -0.11, "HISS": 0.01, "HSE06, relaxed": 0.38}, {"member": "cell 4, site 120", "note": "Its own metals are Zn2.", "r²SCAN": 0.69, "HSE06": 0.49, "DD-PBE0": -0.06, "HISS": -0.05, "HSE06, relaxed": 0.47}, {"member": "cell 4, site 152", "note": "Its own metals are GaZn.", "r²SCAN": 0.63, "HSE06": 0.48, "DD-PBE0": -0.03, "HISS": 0.12, "HSE06, relaxed": 0.46}, {"member": "cell 4, site 75", "note": "Its own metals are GaZn. Its defect led to a lower form of the cell.", "r²SCAN": 0.5, "HSE06": 0.3, "DD-PBE0": -0.21, "HISS": -0.01, "HSE06, relaxed": 0.28}, {"member": "cell 5, site 113", "note": "Its own metals are Zn2.", "r²SCAN": 0.85, "HSE06": 0.71, "DD-PBE0": 0.29, "HISS": 0.58, "HSE06, relaxed": 0.69}, {"member": "cell 5, site 116", "note": "Its own metals are Zn2.", "r²SCAN": 1.24, "HSE06": 1.03, "DD-PBE0": 0.5, "HISS": 0.63, "HSE06, relaxed": 1.02}, {"member": "cell 5, site 126", "note": "Its own metals are GaZn.", "r²SCAN": 0.74, "HSE06": 0.62, "DD-PBE0": 0.19, "HISS": 0.51, "HSE06, relaxed": 0.61}, {"member": "cell 5, site 138", "note": "Its own metals are Zn.", "r²SCAN": 0.7, "HSE06": 0.5, "DD-PBE0": 0.01, "HISS": 0.16, "HSE06, relaxed": 0.49}, {"member": "cell 6, site 126", "note": "Its own metals are Zn2.", "r²SCAN": 0.32, "HSE06": 0.17, "DD-PBE0": -0.31, "HISS": -0.06, "HSE06, relaxed": 0.15}, {"member": "cell 6, site 147", "note": "Its own metals are Zn2. Its defect led to a lower form of the cell.", "r²SCAN": 0.81, "HSE06": 0.66, "DD-PBE0": 0.18, "HISS": 0.41, "HSE06, relaxed": 0.64}, {"member": "cell 6, site 73", "note": "Its own metals are Ga.", "r²SCAN": 0.51, "HSE06": 0.29, "DD-PBE0": -0.2, "HISS": -0.04, "HSE06, relaxed": 0.28}, {"member": "cell 6, site 99", "note": "Its own metals are Ga.", "r²SCAN": 0.98, "HSE06": 0.8, "DD-PBE0": 0.27, "HISS": 0.4, "HSE06, relaxed": 0.79}, {"member": "cell 7, site 107", "note": "Its own metals are Zn2.", "r²SCAN": 0.16, "HSE06": -0.02, "DD-PBE0": -0.56, "HISS": -0.46, "HSE06, relaxed": -0.03}, {"member": "cell 7, site 122", "note": "Its own metals are Ga.", "r²SCAN": 0.54, "HSE06": 0.44, "DD-PBE0": -0.01, "HISS": 0.35, "HSE06, relaxed": 0.43}, {"member": "cell 7, site 137", "note": "Its own metals are Zn3.", "r²SCAN": 0.63, "HSE06": 0.38, "DD-PBE0": -0.15, "HISS": -0.04, "HSE06, relaxed": 0.38}, {"member": "cell 7, site 140", "note": "Its own metals are GaZn.", "r²SCAN": 0.59, "HSE06": 0.45, "DD-PBE0": -0.03, "HISS": 0.24, "HSE06, relaxed": 0.44}]}, {"quantity": "the energy at charge −1 of the hydroxyl beside trapped electrons, over H⁻'s, in eV", "methods_and_checks": ["Plane-wave PAW DFT, in periodic amorphous cells of about 72 metal atoms that a learned potential quenched and r²SCAN relaxed. r²SCAN found the structures, and the hybrids are single points there. DD-PBE0 has 1/ε∞ of exact exchange, and HISS is a double range-separated hybrid. \"HSE06, relaxed\" is no single point, but has each structure converged again in HSE06. At each charge DFT relaxed starting structures about the site, and for a full shell that stayed there a learned potential proposed more. The lowest form at the site was taken, which needn't be the lowest in the cell. Where hops were searched, it then settled, step by step, into any lower minimum that it reaches with its electrons kept, either over less than 0.2 eV or, if that minimum is no hop away, by a way no higher than its lowest hop. Values are for the settled form unless they say otherwise. H was searched throughout one sphere, of radius 3.5 Å about an O, so its forms lie at different places. At +1 it's a hydroxyl. At −1 it was searched as H⁻ on metal, and separately as a hydroxyl beside two electrons that metals trap within 4.2 Å of the H, and a level takes the lower of those in each method unless it says otherwise. That second search mostly began by drawing two metals together as the O between them made way. It had no learned potential, hops or settling, so how fast its form arises is unknown, and charge 0 wasn't started from it. A formation energy has the Fermi level at the conduction edge, counts O from ½O₂ and H from ½H₂ at rest, and has Kumagai and Oba's correction for a charge's images. A level (q/q′) is the Fermi level at which those charges tie. Levels are counted from the same method's conduction edge in the perfect cell, with its atoms at rest, so a negative one is in the gap and a positive one in the band. A site that has no such form, as one that traps nothing, has no value. From each method's conduction edge, 29 levels lay on average 0.57 eV higher in r²SCAN than in the RPA with G₀W₀'s edge, and 0.40 higher in HSE06 (19 and 14% of G₀W₀'s gap). DD-PBE0's and HISS's differed from the RPA's by 2 and 5% of it (root mean squares), though their gaps are 17% wider. In a larger sample r²SCAN's offset from the RPA was about 60% greater in Ga₂O₃ than in In-rich films, and HSE06's 35% (from seven and eight levels), so both probably understate a fall in levels with Ga. Shallow forms may ionise in a larger cell, and are commonest in films with little Ga. We found no measured thermodynamic level or formation energy of this defect in an amorphous film, so those and their trends with composition are unchecked. r²SCAN and HSE06 make H a shallow donor in crystalline ZnO, In₂O₃ and β-Ga₂O₃, as H or muonium is observed to be, while DD-PBE0 and HISS put its (+1/−1) level 0.3 eV under β-Ga₂O₃'s conduction edge. In dense amorphous InGaZnO₄ each method makes the lowest H⁺ stabler than the lowest H⁻ up to the conduction edge, in all eight cells, and in HSE06 no neutral atom was stable at any of 58 sites, as measured carriers and muons imply. A hydroxyl beside two trapped electrons, which was searched after that check, is stabler than the cell's lowest H⁺ at the edge in one of them in DD-PBE0 and HISS, and in none in r²SCAN or HSE06. With no bar set, H⁻'s filled level there (at the 50 or so sites where it stood out from the valence band) was on average 27% shallower in HSE06 than a measured state that grows with H but may be OH's, and 3 to 6% deeper in HISS and DD-PBE0. Five of hydrogen's harmonic wavenumbers in crystalline ZnO and In₂O₃ were 5.3% from measured ones in r²SCAN (root mean square, with the stretches' anharmonicity taken out), which just misses our bar of 5%. HSE06's gap of amorphous InGaZnO₄ is 21% under measured ones, and DD-PBE0's and HISS's are 8 to 9% over."], "members": [{"member": "cell 1, site 108", "r²SCAN": -0.23, "HSE06": -0.24, "DD-PBE0": -0.2, "HISS": -0.16, "HSE06, relaxed": -0.24}, {"member": "cell 1, site 117", "r²SCAN": -0.17, "HSE06": -0.21, "DD-PBE0": -0.17, "HISS": -0.07, "HSE06, relaxed": -0.21}, {"member": "cell 1, site 123", "r²SCAN": -0.02, "HSE06": -0.08, "DD-PBE0": -0.05, "HISS": 0.02, "HSE06, relaxed": -0.07}, {"member": "cell 1, site 154", "r²SCAN": 0.04, "HSE06": 0.01, "DD-PBE0": 0.08, "HISS": 0.22, "HSE06, relaxed": 0.02}, {"member": "cell 2, site 108", "r²SCAN": -0.02, "HSE06": -0.05, "DD-PBE0": 0.03, "HISS": 0.21, "HSE06, relaxed": -0.05}, {"member": "cell 2, site 131", "r²SCAN": -0.52, "HSE06": -0.6, "DD-PBE0": -0.61, "HISS": -0.65, "HSE06, relaxed": -0.59}, {"member": "cell 2, site 134", "r²SCAN": -0.15, "HSE06": -0.09, "DD-PBE0": 0.01, "HISS": 0.18, "HSE06, relaxed": -0.1}, {"member": "cell 2, site 95", "note": "Its trapped form is shallow in r²SCAN.", "r²SCAN": -0.29, "HSE06": -0.36, "DD-PBE0": -0.33, "HISS": -0.27, "HSE06, relaxed": -0.36}, {"member": "cell 3, site 113", "r²SCAN": -0.06, "HSE06": -0.13, "DD-PBE0": -0.08, "HISS": -0.06, "HSE06, relaxed": -0.13}, {"member": "cell 3, site 124", "note": "Its trapped form is shallow in r²SCAN.", "r²SCAN": 0.13, "HSE06": 0.11, "DD-PBE0": 0.16, "HISS": 0.26, "HSE06, relaxed": 0.11}, {"member": "cell 3, site 128", "r²SCAN": -0.52, "HSE06": -0.5, "DD-PBE0": -0.44, "HISS": -0.4}, {"member": "cell 3, site 96", "r²SCAN": -0.24, "HSE06": -0.3, "DD-PBE0": -0.21, "HISS": 0.02, "HSE06, relaxed": -0.3}, {"member": "cell 4, site 104", "r²SCAN": 0.23, "HSE06": 0.14, "DD-PBE0": 0.19, "HISS": 0.33, "HSE06, relaxed": 0.13}, {"member": "cell 4, site 120", "r²SCAN": -0.2, "HSE06": -0.22, "DD-PBE0": -0.19, "HISS": -0.12, "HSE06, relaxed": -0.22}, {"member": "cell 4, site 152", "note": "Its trapped form is shallow in r²SCAN.", "r²SCAN": 0.1, "HSE06": 0.1, "DD-PBE0": 0.16, "HISS": 0.29, "HSE06, relaxed": 0.1}, {"member": "cell 4, site 75", "note": "Its defect led to a lower form of the cell.", "r²SCAN": 0.03, "HSE06": 0.09, "DD-PBE0": 0.15, "HISS": 0.31, "HSE06, relaxed": 0.09}, {"member": "cell 5, site 113", "r²SCAN": -0.44, "HSE06": -0.49, "DD-PBE0": -0.51, "HISS": -0.49, "HSE06, relaxed": -0.5}, {"member": "cell 5, site 116", "r²SCAN": -0.74, "HSE06": -0.68, "DD-PBE0": -0.59, "HISS": -0.46, "HSE06, relaxed": -0.69}, {"member": "cell 5, site 126", "note": "Its trapped form is shallow in r²SCAN.", "r²SCAN": -0.56, "HSE06": -0.59, "DD-PBE0": -0.59, "HISS": -0.6, "HSE06, relaxed": -0.63}, {"member": "cell 5, site 138", "r²SCAN": -0.02, "HSE06": -0.04, "DD-PBE0": -0.02, "HISS": 0.06, "HSE06, relaxed": -0.04}, {"member": "cell 6, site 126", "r²SCAN": 0.12, "HSE06": 0.11, "DD-PBE0": 0.15, "HISS": 0.2, "HSE06, relaxed": 0.1}, {"member": "cell 6, site 147", "note": "Its defect led to a lower form of the cell.", "r²SCAN": -0.23, "HSE06": -0.24, "DD-PBE0": -0.18, "HISS": -0.1, "HSE06, relaxed": -0.24}, {"member": "cell 6, site 73", "r²SCAN": -0.23, "HSE06": -0.26, "DD-PBE0": -0.21, "HISS": -0.09, "HSE06, relaxed": -0.27}, {"member": "cell 6, site 99", "note": "Its trapped form is shallow in r²SCAN.", "r²SCAN": -0.01, "HSE06": 0.01, "DD-PBE0": 0.13, "HSE06, relaxed": 0.0}, {"member": "cell 7, site 107", "r²SCAN": 0.3, "HSE06": 0.29, "DD-PBE0": 0.42, "HISS": 0.64, "HSE06, relaxed": 0.29}, {"member": "cell 7, site 122", "r²SCAN": -0.15, "HSE06": -0.25, "DD-PBE0": -0.23, "HISS": -0.23, "HSE06, relaxed": -0.26}, {"member": "cell 7, site 137", "r²SCAN": -0.14, "HSE06": -0.03, "DD-PBE0": 0.01, "HISS": 0.12, "HSE06, relaxed": -0.05}, {"member": "cell 7, site 140", "note": "Its trapped form is shallow in r²SCAN.", "r²SCAN": -0.31, "HSE06": -0.37, "DD-PBE0": -0.33, "HISS": -0.27, "HSE06, relaxed": -0.37}]}, {"quantity": "the barrier of the lowest hop found at charge +1 (the proton moves to another O), in eV", "methods_and_checks": ["Plane-wave PAW DFT, in periodic amorphous cells of about 72 metal atoms that a learned potential quenched and r²SCAN relaxed. r²SCAN found the structures, and the hybrids are single points there. DD-PBE0 has 1/ε∞ of exact exchange, and HISS is a double range-separated hybrid. \"HSE06, relaxed\" is no single point, but has each structure converged again in HSE06. At each charge DFT relaxed starting structures about the site, and for a full shell that stayed there a learned potential proposed more. The lowest form at the site was taken, which needn't be the lowest in the cell. Where hops were searched, it then settled, step by step, into any lower minimum that it reaches with its electrons kept, either over less than 0.2 eV or, if that minimum is no hop away, by a way no higher than its lowest hop. Values are for the settled form unless they say otherwise. H was searched throughout one sphere, of radius 3.5 Å about an O, so its forms lie at different places. At +1 it's a hydroxyl. At −1 it was searched as H⁻ on metal, and separately as a hydroxyl beside two electrons that metals trap within 4.2 Å of the H, and a level takes the lower of those in each method unless it says otherwise. That second search mostly began by drawing two metals together as the O between them made way. It had no learned potential, hops or settling, so how fast its form arises is unknown, and charge 0 wasn't started from it. A hop moves an O or H by over 1.5 Å to another site, or changes what an H is bonded to. It keeps any trapped electrons at every minimum and saddle on its way, and in r²SCAN has a barrier back of at least 0.15 eV. Its barrier is r²SCAN's highest saddle over the start, with no zero-point energy or correction for images. Where it has several, those within 0.1 eV of that one were tested too, and some lower ones, as where its prefactor is large. Its rate adds the waiting time over any of them that lengthens the wait by a quarter or more in some method. An untested one may still be the slowest. A rate is along that one way, and counts no time in any minimum but the start. A hop's end may fall further. A single hop may be undone, so these aren't the activation energies of diffusion. A hop is a site's lowest of its sort in r²SCAN, even where the defect would sooner ionise. A site has no value where none of that sort was converged, and may have none where its search suggests a lower one, so those that have one needn't be typical. Nor has it one in a method in which the hop is shallow, with a filled level at its start or a counted saddle over the conduction edge or within 0.3 eV of it. Against the RPA at the same structures, 36 barriers of defects with H were on average 12% lower in r²SCAN, and 7 to 8% in HSE06 and DD-PBE0, while HISS's scattered by 12%. For 24 of bare vacancies, the root mean square difference was 5% in HSE06 and DD-PBE0, 10% in r²SCAN and 14% in HISS. Converged again in cells eight times as large, in r²SCAN at the lower cutoff, 61 barriers moved by 0.10 eV (root mean square; 12% of their mean), and most where the defect rearranges the film widely. Nine more had saddles whose filled level lay over r²SCAN's conduction edge or within 0.3 eV of it, and at least four of those ionised. Even with their electrons kept at the defect, the nine fell by 25% on average (17% in HSE06 at those structures), and two by over 75%. We found no measurement of single hops in a film, or of H⁻'s, so only H⁺'s long-range diffusion was tested. For H⁺ in crystalline In₂O₃, HSE06's diffusivity at 450 °C was 6 times the measured one, within our bar of 30 times, but its activation energy was 44% (0.21 eV) too high, which misses our bar of 25%. In amorphous InGaZnO₄, HSE06's diffusivity (a geometric mean of eight cells) was off from four measured ones by a factor of 12 (from the logarithms' root mean square), within the bar of 30, being about 12 times too low at 100 °C and 19 times too high at 400. Its activation energy was 54% (0.44 eV) over the slope through those four, which misses the bar of 25%, and the other methods' were 46 to 68% over. The search was widened after the first comparison, in which HSE06 had a factor of 14 and 61%. The four are from one study, by way of a later paper's figure, of films rich in H whose ratio we took to be 1:1:1, and don't lie on one line: deuterium's slope up to 200 °C is 0.89 eV, and H's from 300 °C is 1.29. In crystalline ZnO, where we set no bar as measured slopes disagree, HSE06's diffusivity at 300 °C was about 85 times two measured ones, which traps may lower. Models of films' anneals and transistors' drift that were built on like calculations have missed their tests against measurements."], "members": [{"member": "cell 1, site 108", "note": "Its own metals are Zn3.", "r²SCAN": 0.26, "HSE06": 0.29, "DD-PBE0": 0.32, "HISS": 0.37, "HSE06, relaxed": 0.29}, {"member": "cell 1, site 117", "note": "Its own metals are GaZn.", "r²SCAN": 0.55, "HSE06": 0.55, "DD-PBE0": 0.57, "HISS": 0.62, "HSE06, relaxed": 0.56}, {"member": "cell 1, site 123", "note": "Its own metals are Zn3.", "r²SCAN": 0.54, "HSE06": 0.56, "DD-PBE0": 0.59, "HISS": 0.62, "HSE06, relaxed": 0.56}, {"member": "cell 1, site 154", "note": "Its own metals are Zn3.", "r²SCAN": 0.92, "HSE06": 0.96, "DD-PBE0": 0.98, "HISS": 1.05, "HSE06, relaxed": 0.96}, {"member": "cell 2, site 108", "note": "Its own metals are Zn2.", "r²SCAN": 0.73, "HSE06": 0.78, "DD-PBE0": 0.82, "HISS": 0.92, "HSE06, relaxed": 0.78}, {"member": "cell 2, site 131", "note": "Its own metals are GaZn2.", "r²SCAN": 0.63, "HSE06": 0.62, "DD-PBE0": 0.63, "HISS": 0.65, "HSE06, relaxed": 0.62}, {"member": "cell 2, site 134", "note": "Its own metals are Zn2.", "r²SCAN": 0.9, "HSE06": 0.93, "DD-PBE0": 0.93, "HISS": 0.97, "HSE06, relaxed": 0.93}, {"member": "cell 2, site 95", "note": "Its own metals are GaZn2.", "r²SCAN": 0.51, "HSE06": 0.51, "DD-PBE0": 0.54, "HISS": 0.6, "HSE06, relaxed": 0.51}, {"member": "cell 3, site 113", "note": "Its own metals are Zn3.", "r²SCAN": 0.25, "HSE06": 0.27, "DD-PBE0": 0.26, "HISS": 0.23, "HSE06, relaxed": 0.27}, {"member": "cell 3, site 124", "note": "Its own metals are Ga2Zn.", "r²SCAN": 0.58, "HSE06": 0.57, "DD-PBE0": 0.56, "HISS": 0.52, "HSE06, relaxed": 0.58}, {"member": "cell 3, site 128", "note": "Its own metals are GaZn2.", "r²SCAN": 0.26, "HSE06": 0.27, "DD-PBE0": 0.3, "HISS": 0.38, "HSE06, relaxed": 0.27}, {"member": "cell 3, site 96", "note": "Its own metals are GaZn2.", "r²SCAN": 0.52, "HSE06": 0.55, "DD-PBE0": 0.58, "HISS": 0.67, "HSE06, relaxed": 0.56}, {"member": "cell 4, site 104", "note": "Its own metals are GaZn.", "r²SCAN": 0.64, "HSE06": 0.68, "DD-PBE0": 0.72, "HISS": 0.76, "HSE06, relaxed": 0.68}, {"member": "cell 4, site 120", "note": "Its own metals are Zn3.", "r²SCAN": 0.59, "HSE06": 0.64, "DD-PBE0": 0.69, "HISS": 0.77, "HSE06, relaxed": 0.64}, {"member": "cell 4, site 152", "note": "Its own metals are Zn2.", "r²SCAN": 0.74, "HSE06": 0.84, "DD-PBE0": 0.92, "HISS": 1.13, "HSE06, relaxed": 0.85}, {"member": "cell 4, site 75", "note": "Its own metals are GaZn. Its defect led to a lower form of the cell.", "r²SCAN": 0.73, "HSE06": 0.73, "DD-PBE0": 0.71, "HISS": 0.58, "HSE06, relaxed": 0.73}, {"member": "cell 5, site 113", "note": "Its own metals are GaZn2.", "r²SCAN": 0.71, "HSE06": 0.75, "DD-PBE0": 0.76, "HISS": 0.79, "HSE06, relaxed": 0.75}, {"member": "cell 5, site 116", "note": "Its own metals are Ga2Zn.", "DD-PBE0": 0.35, "HISS": 0.38}, {"member": "cell 5, site 126", "note": "Its own metals are Zn3.", "r²SCAN": 1.01, "HSE06": 1.08, "DD-PBE0": 1.11, "HISS": 1.19}, {"member": "cell 5, site 138", "note": "Its own metals are Zn3.", "r²SCAN": 0.64, "HSE06": 0.71, "DD-PBE0": 0.78, "HISS": 0.92, "HSE06, relaxed": 0.71}, {"member": "cell 6, site 126", "note": "Its own metals are GaZn2.", "r²SCAN": 0.41, "HSE06": 0.44, "DD-PBE0": 0.44, "HISS": 0.47, "HSE06, relaxed": 0.44}, {"member": "cell 6, site 147", "note": "Its own metals are GaZn. Its defect led to a lower form of the cell.", "r²SCAN": 0.48, "HSE06": 0.55, "DD-PBE0": 0.58, "HISS": 0.66, "HSE06, relaxed": 0.55}, {"member": "cell 6, site 73", "note": "Its own metals are GaZn.", "r²SCAN": 0.93, "HSE06": 0.99, "DD-PBE0": 1.04, "HISS": 1.16, "HSE06, relaxed": 0.99}, {"member": "cell 6, site 99", "note": "Its own metals are GaZn.", "r²SCAN": 0.43, "HSE06": 0.43, "DD-PBE0": 0.43, "HISS": 0.42, "HSE06, relaxed": 0.43}, {"member": "cell 7, site 107", "note": "Its own metals are Zn2.", "r²SCAN": 0.52, "HSE06": 0.59, "DD-PBE0": 0.67, "HISS": 0.81, "HSE06, relaxed": 0.59}, {"member": "cell 7, site 122", "note": "Its own metals are Zn3.", "r²SCAN": 0.48, "HSE06": 0.45, "DD-PBE0": 0.47, "HISS": 0.49, "HSE06, relaxed": 0.45}, {"member": "cell 7, site 137", "note": "Its own metals are Zn3.", "r²SCAN": 0.48, "HSE06": 0.45, "DD-PBE0": 0.47, "HISS": 0.5, "HSE06, relaxed": 0.45}, {"member": "cell 7, site 140", "note": "Its own metals are Zn3.", "r²SCAN": 0.76, "HSE06": 0.79, "DD-PBE0": 0.8, "HISS": 0.84, "HSE06, relaxed": 0.79}]}, {"quantity": "the barrier of the lowest hop found at charge −1 (H moves among the metals), in eV", "methods_and_checks": ["Plane-wave PAW DFT, in periodic amorphous cells of about 72 metal atoms that a learned potential quenched and r²SCAN relaxed. r²SCAN found the structures, and the hybrids are single points there. DD-PBE0 has 1/ε∞ of exact exchange, and HISS is a double range-separated hybrid. \"HSE06, relaxed\" is no single point, but has each structure converged again in HSE06. At each charge DFT relaxed starting structures about the site, and for a full shell that stayed there a learned potential proposed more. The lowest form at the site was taken, which needn't be the lowest in the cell. Where hops were searched, it then settled, step by step, into any lower minimum that it reaches with its electrons kept, either over less than 0.2 eV or, if that minimum is no hop away, by a way no higher than its lowest hop. Values are for the settled form unless they say otherwise. H was searched throughout one sphere, of radius 3.5 Å about an O, so its forms lie at different places. At +1 it's a hydroxyl. At −1 it was searched as H⁻ on metal, and separately as a hydroxyl beside two electrons that metals trap within 4.2 Å of the H, and a level takes the lower of those in each method unless it says otherwise. That second search mostly began by drawing two metals together as the O between them made way. It had no learned potential, hops or settling, so how fast its form arises is unknown, and charge 0 wasn't started from it. A hop moves an O or H by over 1.5 Å to another site, or changes what an H is bonded to. It keeps any trapped electrons at every minimum and saddle on its way, and in r²SCAN has a barrier back of at least 0.15 eV. Its barrier is r²SCAN's highest saddle over the start, with no zero-point energy or correction for images. Where it has several, those within 0.1 eV of that one were tested too, and some lower ones, as where its prefactor is large. Its rate adds the waiting time over any of them that lengthens the wait by a quarter or more in some method. An untested one may still be the slowest. A rate is along that one way, and counts no time in any minimum but the start. A hop's end may fall further. A single hop may be undone, so these aren't the activation energies of diffusion. A hop is a site's lowest of its sort in r²SCAN, even where the defect would sooner ionise. A site has no value where none of that sort was converged, and may have none where its search suggests a lower one, so those that have one needn't be typical. Nor has it one in a method in which the hop is shallow, with a filled level at its start or a counted saddle over the conduction edge or within 0.3 eV of it. Against the RPA at the same structures, 36 barriers of defects with H were on average 12% lower in r²SCAN, and 7 to 8% in HSE06 and DD-PBE0, while HISS's scattered by 12%. For 24 of bare vacancies, the root mean square difference was 5% in HSE06 and DD-PBE0, 10% in r²SCAN and 14% in HISS. Converged again in cells eight times as large, in r²SCAN at the lower cutoff, 61 barriers moved by 0.10 eV (root mean square; 12% of their mean), and most where the defect rearranges the film widely. Nine more had saddles whose filled level lay over r²SCAN's conduction edge or within 0.3 eV of it, and at least four of those ionised. Even with their electrons kept at the defect, the nine fell by 25% on average (17% in HSE06 at those structures), and two by over 75%. We found no measurement of single hops in a film, or of H⁻'s, so only H⁺'s long-range diffusion was tested. For H⁺ in crystalline In₂O₃, HSE06's diffusivity at 450 °C was 6 times the measured one, within our bar of 30 times, but its activation energy was 44% (0.21 eV) too high, which misses our bar of 25%. In amorphous InGaZnO₄, HSE06's diffusivity (a geometric mean of eight cells) was off from four measured ones by a factor of 12 (from the logarithms' root mean square), within the bar of 30, being about 12 times too low at 100 °C and 19 times too high at 400. Its activation energy was 54% (0.44 eV) over the slope through those four, which misses the bar of 25%, and the other methods' were 46 to 68% over. The search was widened after the first comparison, in which HSE06 had a factor of 14 and 61%. The four are from one study, by way of a later paper's figure, of films rich in H whose ratio we took to be 1:1:1, and don't lie on one line: deuterium's slope up to 200 °C is 0.89 eV, and H's from 300 °C is 1.29. In crystalline ZnO, where we set no bar as measured slopes disagree, HSE06's diffusivity at 300 °C was about 85 times two measured ones, which traps may lower. Models of films' anneals and transistors' drift that were built on like calculations have missed their tests against measurements."], "members": [{"member": "cell 1, site 108", "note": "Its own metals are GaZn.", "r²SCAN": 0.68, "HSE06": 0.61, "DD-PBE0": 0.56, "HISS": 0.42, "HSE06, relaxed": 0.62}, {"member": "cell 1, site 117", "note": "Its own metals are Zn2.", "r²SCAN": 1.12, "HSE06": 1.1, "DD-PBE0": 1.1, "HISS": 1.15, "HSE06, relaxed": 1.1}, {"member": "cell 1, site 123", "note": "Its own metals are Zn2.", "r²SCAN": 0.67, "HSE06": 0.66, "DD-PBE0": 0.66, "HISS": 0.66, "HSE06, relaxed": 0.68}, {"member": "cell 1, site 154", "note": "Its own metals are Zn2.", "r²SCAN": 0.59, "HSE06": 0.58, "DD-PBE0": 0.59, "HISS": 0.61, "HSE06, relaxed": 0.58}, {"member": "cell 2, site 108", "note": "Its own metals are Zn2.", "r²SCAN": 0.39, "HSE06": 0.4, "DD-PBE0": 0.39, "HISS": 0.36, "HSE06, relaxed": 0.4}, {"member": "cell 2, site 131", "note": "Its own metals are Zn2.", "r²SCAN": 0.59, "HSE06": 0.6, "DD-PBE0": 0.61, "HISS": 0.65, "HSE06, relaxed": 0.6}, {"member": "cell 2, site 134", "note": "Its own metals are GaZn. In r²SCAN it would probably ionise first.", "r²SCAN": 0.91, "HSE06": 1.0, "DD-PBE0": 1.03, "HISS": 1.08, "HSE06, relaxed": 1.0}, {"member": "cell 2, site 95", "note": "Its own metals are Zn2.", "r²SCAN": 0.62, "HSE06": 0.63, "DD-PBE0": 0.64, "HISS": 0.66, "HSE06, relaxed": 0.69}, {"member": "cell 3, site 113", "note": "Its own metals are Zn3.", "r²SCAN": 0.38, "HSE06": 0.38, "DD-PBE0": 0.38, "HSE06, relaxed": 0.38}, {"member": "cell 3, site 124", "note": "Its own metals are Zn2.", "r²SCAN": 1.29, "HSE06": 1.31, "DD-PBE0": 1.33, "HISS": 1.44, "HSE06, relaxed": 1.32}, {"member": "cell 3, site 128", "note": "Its own metals are Zn2.", "r²SCAN": 0.38, "HSE06": 0.4, "DD-PBE0": 0.39, "HSE06, relaxed": 0.4}, {"member": "cell 4, site 104", "note": "Its own metals are Zn2.", "r²SCAN": 0.64, "HSE06": 0.6, "DD-PBE0": 0.6, "HISS": 0.6, "HSE06, relaxed": 0.61}, {"member": "cell 4, site 120", "note": "Its own metals are Zn2.", "r²SCAN": 1.09, "HSE06": 1.14, "DD-PBE0": 1.19, "HISS": 1.31, "HSE06, relaxed": 1.15}, {"member": "cell 4, site 152", "note": "Its own metals are GaZn.", "r²SCAN": 0.6, "HSE06": 0.59, "DD-PBE0": 0.61, "HISS": 0.65, "HSE06, relaxed": 0.6}, {"member": "cell 4, site 75", "note": "Its own metals are GaZn. Its defect led to a lower form of the cell.", "r²SCAN": 0.7, "HSE06": 0.77, "DD-PBE0": 0.78, "HISS": 0.86, "HSE06, relaxed": 0.77}, {"member": "cell 5, site 113", "note": "Its own metals are Zn2.", "r²SCAN": 0.84, "HSE06": 0.8, "DD-PBE0": 0.73, "HISS": 0.69, "HSE06, relaxed": 0.8}, {"member": "cell 5, site 116", "note": "Its own metals are Zn2.", "r²SCAN": 0.74, "HSE06": 0.74, "DD-PBE0": 0.77, "HISS": 0.82, "HSE06, relaxed": 0.75}, {"member": "cell 5, site 126", "note": "Its own metals are GaZn.", "r²SCAN": 0.88, "HSE06": 0.94, "DD-PBE0": 0.9, "HISS": 0.87, "HSE06, relaxed": 0.93}, {"member": "cell 5, site 138", "note": "Its own metals are Zn.", "r²SCAN": 0.39, "HSE06": 0.37, "DD-PBE0": 0.39, "HISS": 0.41, "HSE06, relaxed": 0.37}, {"member": "cell 6, site 126", "note": "Its own metals are Zn2.", "r²SCAN": 0.6, "HSE06": 0.6, "DD-PBE0": 0.59, "HISS": 0.57, "HSE06, relaxed": 0.61}, {"member": "cell 6, site 147", "note": "Its own metals are Zn2. Its defect led to a lower form of the cell.", "r²SCAN": 0.39, "HSE06": 0.45, "DD-PBE0": 0.46, "HISS": 0.52, "HSE06, relaxed": 0.45}, {"member": "cell 6, site 73", "note": "Its own metals are Ga.", "r²SCAN": 1.03, "HSE06": 1.07, "DD-PBE0": 1.06, "HISS": 1.04, "HSE06, relaxed": 1.07}, {"member": "cell 6, site 99", "note": "Its own metals are Ga.", "r²SCAN": 0.92, "HSE06": 0.93, "DD-PBE0": 0.99, "HISS": 1.16, "HSE06, relaxed": 0.93}, {"member": "cell 7, site 107", "note": "Its own metals are Zn2.", "r²SCAN": 0.98, "HSE06": 1.0, "DD-PBE0": 1.03, "HISS": 1.11, "HSE06, relaxed": 1.0}, {"member": "cell 7, site 122", "note": "Its own metals are Ga.", "r²SCAN": 1.55, "HSE06": 1.55, "DD-PBE0": 1.55, "HISS": 1.41, "HSE06, relaxed": 1.54}, {"member": "cell 7, site 137", "note": "Its own metals are Zn3.", "r²SCAN": 0.87, "HSE06": 0.93, "DD-PBE0": 0.96, "HISS": 1.08, "HSE06, relaxed": 0.92}]}, {"quantity": "the barrier of the lowest hop found at charge −1 (from H on metal to a hydroxyl), in eV", "methods_and_checks": ["Plane-wave PAW DFT, in periodic amorphous cells of about 72 metal atoms that a learned potential quenched and r²SCAN relaxed. r²SCAN found the structures, and the hybrids are single points there. DD-PBE0 has 1/ε∞ of exact exchange, and HISS is a double range-separated hybrid. \"HSE06, relaxed\" is no single point, but has each structure converged again in HSE06. At each charge DFT relaxed starting structures about the site, and for a full shell that stayed there a learned potential proposed more. The lowest form at the site was taken, which needn't be the lowest in the cell. Where hops were searched, it then settled, step by step, into any lower minimum that it reaches with its electrons kept, either over less than 0.2 eV or, if that minimum is no hop away, by a way no higher than its lowest hop. Values are for the settled form unless they say otherwise. H was searched throughout one sphere, of radius 3.5 Å about an O, so its forms lie at different places. At +1 it's a hydroxyl. At −1 it was searched as H⁻ on metal, and separately as a hydroxyl beside two electrons that metals trap within 4.2 Å of the H, and a level takes the lower of those in each method unless it says otherwise. That second search mostly began by drawing two metals together as the O between them made way. It had no learned potential, hops or settling, so how fast its form arises is unknown, and charge 0 wasn't started from it. A hop moves an O or H by over 1.5 Å to another site, or changes what an H is bonded to. It keeps any trapped electrons at every minimum and saddle on its way, and in r²SCAN has a barrier back of at least 0.15 eV. Its barrier is r²SCAN's highest saddle over the start, with no zero-point energy or correction for images. Where it has several, those within 0.1 eV of that one were tested too, and some lower ones, as where its prefactor is large. Its rate adds the waiting time over any of them that lengthens the wait by a quarter or more in some method. An untested one may still be the slowest. A rate is along that one way, and counts no time in any minimum but the start. A hop's end may fall further. A single hop may be undone, so these aren't the activation energies of diffusion. A hop is a site's lowest of its sort in r²SCAN, even where the defect would sooner ionise. A site has no value where none of that sort was converged, and may have none where its search suggests a lower one, so those that have one needn't be typical. Nor has it one in a method in which the hop is shallow, with a filled level at its start or a counted saddle over the conduction edge or within 0.3 eV of it. Against the RPA at the same structures, 36 barriers of defects with H were on average 12% lower in r²SCAN, and 7 to 8% in HSE06 and DD-PBE0, while HISS's scattered by 12%. For 24 of bare vacancies, the root mean square difference was 5% in HSE06 and DD-PBE0, 10% in r²SCAN and 14% in HISS. Converged again in cells eight times as large, in r²SCAN at the lower cutoff, 61 barriers moved by 0.10 eV (root mean square; 12% of their mean), and most where the defect rearranges the film widely. Nine more had saddles whose filled level lay over r²SCAN's conduction edge or within 0.3 eV of it, and at least four of those ionised. Even with their electrons kept at the defect, the nine fell by 25% on average (17% in HSE06 at those structures), and two by over 75%. We found no measurement of single hops in a film, or of H⁻'s, so only H⁺'s long-range diffusion was tested. For H⁺ in crystalline In₂O₃, HSE06's diffusivity at 450 °C was 6 times the measured one, within our bar of 30 times, but its activation energy was 44% (0.21 eV) too high, which misses our bar of 25%. In amorphous InGaZnO₄, HSE06's diffusivity (a geometric mean of eight cells) was off from four measured ones by a factor of 12 (from the logarithms' root mean square), within the bar of 30, being about 12 times too low at 100 °C and 19 times too high at 400. Its activation energy was 54% (0.44 eV) over the slope through those four, which misses the bar of 25%, and the other methods' were 46 to 68% over. The search was widened after the first comparison, in which HSE06 had a factor of 14 and 61%. The four are from one study, by way of a later paper's figure, of films rich in H whose ratio we took to be 1:1:1, and don't lie on one line: deuterium's slope up to 200 °C is 0.89 eV, and H's from 300 °C is 1.29. In crystalline ZnO, where we set no bar as measured slopes disagree, HSE06's diffusivity at 300 °C was about 85 times two measured ones, which traps may lower. Models of films' anneals and transistors' drift that were built on like calculations have missed their tests against measurements."], "members": [{"member": "cell 1, site 108", "note": "Its own metals are GaZn.", "HSE06": 1.38, "DD-PBE0": 1.42, "HISS": 1.45, "HSE06, relaxed": 1.38}, {"member": "cell 1, site 117", "note": "Its own metals are Zn2.", "r²SCAN": 1.1, "HSE06": 1.23, "DD-PBE0": 1.34, "HISS": 1.58, "HSE06, relaxed": 1.22}, {"member": "cell 1, site 154", "note": "Its own metals are Zn2.", "r²SCAN": 1.13, "HSE06": 1.2, "DD-PBE0": 1.28, "HISS": 1.48, "HSE06, relaxed": 1.2}, {"member": "cell 2, site 108", "note": "Its own metals are Zn2.", "r²SCAN": 0.76, "HSE06": 0.82, "DD-PBE0": 0.86, "HISS": 0.94, "HSE06, relaxed": 0.82}, {"member": "cell 2, site 134", "note": "Its own metals are GaZn. In r²SCAN it would probably ionise first.", "r²SCAN": 1.16, "HSE06": 1.28, "DD-PBE0": 1.36, "HISS": 1.52, "HSE06, relaxed": 1.28}, {"member": "cell 3, site 113", "note": "Its own metals are Zn3.", "r²SCAN": 0.83, "HSE06": 0.88, "DD-PBE0": 0.92, "HISS": 0.96, "HSE06, relaxed": 0.88}, {"member": "cell 3, site 124", "note": "Its own metals are Zn2.", "r²SCAN": 0.75, "HSE06": 0.78, "DD-PBE0": 0.83, "HISS": 0.89, "HSE06, relaxed": 0.78}, {"member": "cell 3, site 128", "note": "Its own metals are Zn2.", "r²SCAN": 1.65, "HSE06": 1.78, "DD-PBE0": 1.87, "HISS": 2.03, "HSE06, relaxed": 1.77}, {"member": "cell 3, site 96", "note": "Its own metals are Zn2.", "HSE06": 1.84, "DD-PBE0": 1.96, "HISS": 2.19, "HSE06, relaxed": 1.84}, {"member": "cell 4, site 104", "note": "Its own metals are Zn2.", "r²SCAN": 1.39, "HSE06": 1.46, "DD-PBE0": 1.55, "HISS": 1.73, "HSE06, relaxed": 1.46}, {"member": "cell 4, site 120", "note": "Its own metals are Zn2.", "r²SCAN": 1.06, "HSE06": 1.14, "DD-PBE0": 1.22, "HISS": 1.38, "HSE06, relaxed": 1.14}, {"member": "cell 4, site 152", "note": "Its own metals are GaZn.", "r²SCAN": 0.76, "HSE06": 0.8, "DD-PBE0": 0.87, "HISS": 1.02, "HSE06, relaxed": 0.8}, {"member": "cell 4, site 75", "note": "Its own metals are GaZn. Its defect led to a lower form of the cell.", "r²SCAN": 1.39, "HSE06": 1.42, "DD-PBE0": 1.49, "HISS": 1.63, "HSE06, relaxed": 1.42}, {"member": "cell 5, site 113", "note": "Its own metals are Zn2.", "HSE06": 1.1, "DD-PBE0": 1.1, "HISS": 1.16, "HSE06, relaxed": 1.09}, {"member": "cell 5, site 116", "note": "Its own metals are Zn2.", "HSE06": 1.46, "DD-PBE0": 1.57, "HISS": 1.79, "HSE06, relaxed": 1.46}, {"member": "cell 5, site 126", "note": "Its own metals are GaZn.", "r²SCAN": 1.75, "HSE06": 1.78, "DD-PBE0": 1.84, "HISS": 1.93, "HSE06, relaxed": 1.78}, {"member": "cell 6, site 147", "note": "Its own metals are Zn2. Its defect led to a lower form of the cell.", "r²SCAN": 0.96, "HSE06": 1.02, "DD-PBE0": 1.09, "HISS": 1.24, "HSE06, relaxed": 1.02}, {"member": "cell 6, site 73", "note": "Its own metals are Ga.", "HSE06": 1.4, "DD-PBE0": 1.51, "HISS": 1.74, "HSE06, relaxed": 1.4}, {"member": "cell 6, site 99", "note": "Its own metals are Ga.", "r²SCAN": 2.0, "HSE06": 2.11, "DD-PBE0": 2.17, "HISS": 2.31, "HSE06, relaxed": 2.1}, {"member": "cell 7, site 107", "note": "Its own metals are Zn2.", "r²SCAN": 1.63, "HSE06": 1.71, "DD-PBE0": 1.8, "HISS": 1.95, "HSE06, relaxed": 1.7}, {"member": "cell 7, site 122", "note": "Its own metals are Ga.", "r²SCAN": 1.31, "HSE06": 1.35, "DD-PBE0": 1.4, "HISS": 1.4, "HSE06, relaxed": 1.34}, {"member": "cell 7, site 137", "note": "Its own metals are Zn3.", "HSE06": 1.6, "DD-PBE0": 1.7, "HISS": 1.91, "HSE06, relaxed": 1.6}, {"member": "cell 7, site 140", "note": "Its own metals are GaZn.", "r²SCAN": 0.93, "HSE06": 0.92, "DD-PBE0": 0.92, "HISS": 0.9, "HSE06, relaxed": 0.91}], "agreement": {"margin": 0.05, "all methods": {"on_each_member's_sign": {"agree": 23, "disagree": 0}, "on_each_pair's_order": {"agree": 214, "disagree": 11, "too_close_to_tell": 28}}, "DD-PBE0 against HSE06": {"on_each_member's_sign": {"agree": 23, "disagree": 0}, "on_each_pair's_order": {"agree": 231, "disagree": 0, "too_close_to_tell": 22}, "mean_difference": 0.07, "mean_absolute_difference_as_percent_of_the_mean_size": 5.3, "mean_absolute_difference_in_changes_between_members_as_percent_of_their_mean_size": 8.7}, "HISS against HSE06": {"on_each_member's_sign": {"agree": 23, "disagree": 0}, "on_each_pair's_order": {"agree": 217, "disagree": 8, "too_close_to_tell": 28}, "mean_difference": 0.203, "mean_absolute_difference_as_percent_of_the_mean_size": 15.5, "mean_absolute_difference_in_changes_between_members_as_percent_of_their_mean_size": 28.9}, "HSE06, relaxed against HSE06": {"on_each_member's_sign": {"agree": 23, "disagree": 0}, "on_each_pair's_order": {"agree": 237, "disagree": 0, "too_close_to_tell": 16}, "mean_difference": -0.00304, "mean_absolute_difference_as_percent_of_the_mean_size": 0.2, "mean_absolute_difference_in_changes_between_members_as_percent_of_their_mean_size": 1.0}, "r²SCAN against HSE06": {"on_each_member's_sign": {"agree": 17, "disagree": 0}, "on_each_pair's_order": {"agree": 124, "disagree": 0, "too_close_to_tell": 12}, "mean_difference": -0.0659, "mean_absolute_difference_as_percent_of_the_mean_size": 5.3, "mean_absolute_difference_in_changes_between_members_as_percent_of_their_mean_size": 9.9}}}]}